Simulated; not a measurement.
{"formula": "Zn2(BO3)(OH)", "space_group": "P2_1", "property": "surface energy and band edges", "of": {"face": "(1 0 -2)", "termination": "ZnO, with Zn at 0.20 Å beneath it as cut"}, "method": {"name": "r²SCAN on a slab, with HSE06 for the band edges that are marked so", "program": "dft", "known_error": "In our tests on ten faces, ionisation energies were on average 0.4 eV off in HSE06 and 0.8 in r²SCAN, and up to 1.1 and 1.7 too low (MgO), and seven faces' affinities 0.3 and 0.4 eV off on average, and up to 0.9 and 1.2; the surface energy is untested."}, "notes": ["The band edges are the crystal's own, and leave out the face's states in the gap.", "The cut breaks 6.6 Zn–O (1.95 to 2.00 Å) bonds per nm², for the two new faces together.", "The slab is bare and stoichiometric. A learned potential (PET-OMat) chose its cut and starting positions, from which r²SCAN relaxed it, with its middle held. A reconstruction may have been missed.", "The remaining notes are on the crystal's structure and ground state.", "The gap in r²SCAN is typically 20 to 30% too narrow, by our tests."], "values": {"surface_energy_J_per_m2": 0.58, "ionisation_energy_eV": 6.71, "electron_affinity_eV": 3.14, "ionisation_energy_hse06_eV": 7.63, "electron_affinity_hse06_eV": 2.66, "gap_at_face_eV": 3.18, "filled_surface_states_above_valence_top_eV": 0.4, "tensile_surface_stress_averaged_over_directions_N_per_m": -0.2, "outer_atoms_move_out_from_slab_middle_A": {"Zn": -0.48, "O": -0.3}}, "structure": {"cell": {"a": 5.668, "b": 4.922, "c": 6.808, "beta": 98.31}, "sites": [["Zn", "2a", 0.0572, 0, 0.1454], ["Zn", "2a", 0.4273, 0.5171, 0.6277], ["H", "2a", 0.0208, 0.6783, 0.5345], ["B", "2a", 0.3268, 0.5021, 0.2078], ["O", "2a", 0.0822, 0.5174, 0.6089], ["O", "2a", 0.1553, 0.6375, 0.0816], ["O", "2a", 0.3456, 0.2243, 0.1922], ["O", "2a", 0.4719, 0.6376, 0.3549]], "relaxed_in": "r²SCAN", "starting_structure": "a calculated one from the Open Quantum Materials Database", "slab": {"atoms": 96, "thickness_A": 18.5, "surface_cell": {"a": 4.92, "b": 12.35, "gamma": 90.0}}}, "ground_state": {"method": "r²SCAN", "program": "dft", "energy_above_hull_meV_per_atom": 9, "magnetic_order": "none"}, "run_times": {"this_property": ["The learned potential PET-OMat, first guess at the structure, which DFT may not use (16 atoms): 10 s on 4 vCPUs (Intel Xeon).", "The learned potential PET-OMat, screening and relaxations of candidate slabs, 3 runs (at most 128 atoms): from 2.8 min (1 face) to 7.8 min (13 faces) on 16 vCPUs, summing to 13 min.", "r²SCAN relaxation in a fixed cell, 8 runs (cell with vacuum): from 21 s (32 atoms, 12 k-points, 11 steps) to 55 s (96 atoms, 8 k-points, 6 steps) on 16 vCPUs (Intel Xeon), summing to 5.7 min.", "r²SCAN single point, 8 runs: from 13 s (16 atoms, 90 k-points) to 45 s (48 atoms, 6 k-points, cell with vacuum) on 4 vCPUs (Intel Xeon), summing to 3.4 min.", "r²SCAN single point, 7 runs (cell with vacuum): from 12 s (48 atoms, 20 k-points) to 40 s (96 atoms, 10 k-points) on 16 vCPUs, summing to 2.6 min.", "r²SCAN single point with band energies, 4 runs (cell with vacuum): from 47 s (48 atoms, 20 k-points, bands at 28 k-points) to 82 s (80 atoms, 15 k-points, bands at 22 k-points) on 16 vCPUs, summing to 3.9 min.", "r²SCAN single point with band energies, 2 runs (16 atoms, bands at 1 k-point): 9 s (36 k-points) and 9 s (48 k-points) on 4 vCPUs (Intel Xeon).", "HSE06 single point with band energies (16 atoms, 36 k-points, bands at 1 k-point): 11 s on 16 vCPUs (AMD EPYC).", "HSE06 single point, 4 runs (cell with vacuum): from 29 s (32 atoms, 9 k-points) to 81 s (48 atoms, 6 k-points) on 16 vCPUs (Intel Xeon), summing to 3.9 min.", "Together these used 8.2 vCPU-hours.", "These runs were for 4 cuts of its faces together."]}}